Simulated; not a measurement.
{"formula": "Ca3Ni7In2", "space_group": "R-3m", "property": "plasma frequency and Fermi velocity", "method": {"name": "r²SCAN", "program": "The DFT code and BoltzTraP2 26.3.1", "known_error": "In our tests on 28 metals, its plasma frequencies missed the measured ones by 13% in the median and were mostly too high, most of all in the magnets Fe and FeSn, at 1.7 and 2.6 times the measured."}, "notes": ["BoltzTraP2 interpolated the bands from 826 irreducible k-points. The sums over the Fermi surface are at 300 K, without spin–orbit coupling. The plasma frequency is Drude's, unscreened. All electrons are taken to have one mean free path λ, which isn't calculated. Correlations that make electrons heavier are left out."], "structure": {"cell": {"a": 5.294, "c": 24.213}, "sites": [["Ca", "3a", 0, 0, 0], ["Ca", "6c", 0, 0, 0.1406], ["Ni", "3b", 0, 0, 0.5], ["Ni", "18h", 0.1604, 0.8396, 0.4202], ["In", "6c", 0, 0, 0.3308]], "relaxed_in": "r²SCAN", "starting_structure": "a calculated one from the Alexandria database"}, "values": {"plasma_frequency_eV": 2.95, "rms_fermi_velocity_1e5_m_per_s": 2.6, "resistivity_times_mean_free_path_1e-16_ohm_m2": 15.8, "lowest_plasma_frequency_eV": 2.43, "highest_plasma_frequency_eV": 3.77, "resistivity_times_mean_free_path_along_best_axis_1e-16_ohm_m2": 11.0, "resistivity_times_mean_free_path_along_worst_axis_1e-16_ohm_m2": 20.2}, "ground_state": {"method": "r²SCAN", "program": "dft", "energy_above_hull_meV_per_atom": 98, "magnetic_order": "none"}, "notes_on_the_results": {"notes": ["The plasma frequency is 2.43 eV in the ab plane and 3.77 along c, with a root mean square of 2.95. On their own k-mesh, these sums have 0.80 states per eV and atom at the Fermi level.", "The resistivity times λ is 20.2 × 10⁻¹⁶ Ω m² in the ab plane and 11.0 along c, with a harmonic mean of 15.8."]}, "run_times": {"this_property": ["r²SCAN single point with band energies (12 atoms, 256 k-points, bands at 48 k-points): 49 s on 4 vCPUs (Intel Xeon).", "r²SCAN single point with band energies, 6 runs (12 atoms, 256 k-points): from 9 s (bands at 290 k-points) to 19 s (bands at 826 k-points) on 16 vCPUs (AMD EPYC), summing to 89 s.", "BoltzTraP2, band interpolation and Boltzmann transport, 4 runs (12 atoms): from 3 s (8 bands, 48 irreducible k-points) to 7 s (9 bands, 826 irreducible k-points) on 4 vCPUs, summing to 18 s.", "Together these used 28 vCPU-minutes."]}}